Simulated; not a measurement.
{"formula": "Pt2ZnGa2", "space_group": "P-3m1", "property": "relaxed structure and formation energy", "method": {"name": "r²SCAN", "program": "our DFT code", "known_error": "On alloys and other crystals with few anions or none in our tests, it missed measured formation enthalpies by 0.05 eV per atom and volumes by 1.5% on average. Its competing phases and elements may have used any of our builds. Put on one zero, their energies agreed within 0.13 meV per atom in nine of ten, but about one magnetic run in fifty ended in another state."}, "notes": ["A learned potential took the relaxation's first steps, and DFT finished it. No distortion of lower symmetry was looked for, except any that an order of spins or orbitals brings, so the crystal may be unstable against one.", "The values with spin–orbit coupling rest on a further run, with no atom moved. All the others leave it out. In our tests on six compounds, our DFT code and VASP differed by 0.01 eV per atom on average in the coupling's effect on the formation energy.", "The hull is built from a list of measured and predicted phases of these elements, in the same method. Most of those were relaxed by a learned potential and then loosely by DFT, which in a few left the potential's cell as it was.", "In our tests the cohesive energies of 22 transition metals missed by 0.4 eV per atom on average, and a compound carries its elements' errors in proportion.", "The states at the Fermi level are averaged over about 0.1 eV.", "The formation energy is relative to fcc Pt, hcp Zn and α-Ga.", "Our list of phases has no other structure of this formula, so none was compared."], "structure": {"cell": {"a": 4.232, "c": 5.208}, "sites": [["Pt", "2d", "1/3", "2/3", 0.1722], ["Zn", "1a", 0, 0, 0], ["Ga", "2d", "1/3", "2/3", 0.651]], "relaxed_in": "r²SCAN", "before_relaxation": {"source": "a calculated one from the Alexandria database", "space_group": "P-3m1", "cell": {"a": 4.289, "c": 5.247}, "sites": [["Pt", "2d", "1/3", "2/3", 0.1714], ["Zn", "1a", 0, 0, 0], ["Ga", "2d", "1/3", "2/3", 0.652]]}}, "values": {"formation_energy_eV_per_atom": -0.634, "energy_above_hull_meV_per_atom": 0, "cohesive_energy_eV_per_atom": 4.34, "band_gap_eV": 0.0, "states_at_fermi_level_per_eV_per_atom": 0.28, "unenhanced_sommerfeld_coefficient_mJ_per_K2_per_mol_of_atoms": 0.65, "density_g_per_cm3": 12.23, "volume_Å3_per_atom": 16.15, "magnetic_order": "none", "formation_energy_with_spin_orbit_eV_per_atom": -0.609, "band_gap_with_spin_orbit_eV": 0.0, "states_at_fermi_level_with_spin_orbit_per_eV_per_atom": 0.28, "dimensions_of_bonding": 3, "is_polar": false, "nearest_neighbours_Å": {"Pt–Ga": 2.49, "Pt–Zn": 2.6}, "neighbours": {"Pt": "5 Ga (1 at 2.49, 3 at 2.61 and 1 at 2.71 Å) and 3 Zn at 2.60 Å", "Zn": "6 Pt at 2.60 Å and 6 Ga at 3.04 Å", "Ga": "5 Pt (1 at 2.49, 3 at 2.61 and 1 at 2.71 Å), 3 Ga at 2.91 Å and 3 Zn at 3.04 Å"}, "shortest_distances_of_other_pairs_Å": {"Pt–Pt": 3.03}, "lowest_mixture_of_other_formulas": [{"formula": "PtGa2", "space_group": "Fm-3m", "share_of_atoms": 0.6, "formation_energy_eV_per_atom": -0.63, "structure_is_from": "the Materials Project"}, {"formula": "PtZn", "space_group": "P4/mmm", "share_of_atoms": 0.4, "formation_energy_eV_per_atom": -0.632, "structure_is_from": "the Materials Project"}], "energy_above_that_mixture_meV_per_atom": -3}, "notes_on_the_results": {"notes": ["The relaxed crystal is itself among the listed phases, one from Alexandria.", "No lower state came from starting with parallel spins."]}, "run_times": {"relaxation_and_ground_state": ["The learned potential PET-MAD, first guess at the structure, which DFT may not use (5 atoms): 12 s on 4 vCPUs (AMD EPYC).", "Our DFT code, r²SCAN single point, 5 runs (5 atoms): from 6 s (525 k-points, light settings) to 11 s (1,152 k-points) on 4 vCPUs (AMD EPYC), summing to 42 s.", "Our DFT code, r²SCAN relaxation (5 atoms, 525 k-points, 6 steps): 14 s on 4 vCPUs (AMD EPYC).", "Our DFT code, r²SCAN single point with band energies (5 atoms, 486 k-points, bands at 330 k-points): 12 s on 4 vCPUs (AMD EPYC).", "Our DFT code, r²SCAN single point with density of states (5 atoms, 288 k-points, 2,304-point k-mesh for the density of states): 9 s on 4 vCPUs (AMD EPYC).", "Our DFT code, r²SCAN+SOC single point with density of states (5 atoms, 288 k-points, 2,304-point k-mesh for the density of states): 14 s on 16 vCPUs (AMD EPYC).", "Together these used 9.7 vCPU-minutes."]}}